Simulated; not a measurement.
{"formula": "TaVMo6", "space_group": "Cmmm", "property": "orbital make-up of the electronic states", "method": {"name": "r²SCAN, with Löwdin's projections of the states", "program": "our DFT code", "known_error": "In our tests on 61 crystals, our DFT code and VASP agreed within 0.05 eV on a centre and 1 point on a share nine times in ten, but another choice of orbitals often changes a share by 10 to 60% of itself, and typically moves a centre by 0.1 eV, or by 0.3 for an early metal's d and 0.7 for a metal's p."}, "notes": ["Our DFT code projects the states on free atoms' orbitals, made orthogonal by Löwdin's method, and our own script averages over energy, so counts and shares are approximate.", "A shell's centre is the mean energy of the middle 80% of its filled states, over all its element's atoms, and its marks are the means around their 10% and 90% points. Its count includes its share of the bonds, so a formally empty shell has one too.", "Energies are from the Fermi level, and states are counted down to −17 eV. A shell may have gaps between its marks, so its centre is a mean and needn't be a level. Weight in a distant band can pull a mark far out, and the centre too.", "Densities of states are of both spins, and are converged to about 5%, except beside narrow peaks and in dips. Those at the Fermi level are averaged over about 0.1 eV, so beside a steep edge they take in its tail.", "The rest of the states lies in shells that aren't named, such as most elements' outer s, or in no orbital, as between the atoms. Most metals' empty p shells aren't projected on, so their neighbours' counts and shares take in part of that weight.", "These states are calculated without spin–orbit coupling, which would split Ta 5d."], "values": {"filled_shells": {"Ta 5d": {"electrons_per_atom": 3.9, "centre_eV": -2.51, "lower_mark_eV": -4.4, "upper_mark_eV": -0.8}, "V 3d": {"electrons_per_atom": 3.8, "centre_eV": -1.79, "lower_mark_eV": -3.8, "upper_mark_eV": -0.6}, "Mo 4d": {"electrons_per_atom": 5.2, "centre_eV": -2.61, "lower_mark_eV": -4.4, "upper_mark_eV": -0.9}}, "states_at_the_fermi_level_per_eV_per_atom": 0.44, "mean_states_per_eV_per_atom_in_ranges_from_the_fermi_level": {"−1.5 to 0 eV": 1.0, "−0.3 to 0 eV": 0.42, "0 to 0.3 eV": 0.51, "0 to 1.5 eV": 0.74}, "shares_at_the_fermi_level_percent": {"Mo 4d": 62, "V 3d": 12, "Ta 5d": 7, "the rest": 19}, "states_at_the_fermi_level_per_eV_per_atom_of_its_element": {"Ta 5d": 0.24, "V 3d": 0.42, "Mo 4d": 0.37}}, "structure": {"cell": {"a": 6.297, "b": 8.909, "c": 4.443}, "sites": [["Ta", "2a", 0, 0, 0], ["V", "2b", 0.5, 0, 0], ["Mo", "4e", 0.25, 0.25, 0], ["Mo", "4h", 0.2554, 0, 0.5], ["Mo", "4j", 0, 0.2509, 0.5]], "relaxed_in": "r²SCAN", "starting_structure": "a calculated one from the Alexandria database"}, "ground_state": {"method": "r²SCAN", "program": "our DFT code", "energy_above_hull_meV_per_atom": 22, "magnetic_order": "none"}, "notes_on_the_results": {"notes": ["Within 1.5 eV of the Fermi level the density of states, per eV and atom and averaged over about 0.1 eV, is highest (1.59) at −1.45 eV. Within 1.5 eV of the Fermi level it is lowest (0.39) at −0.05 eV."]}, "run_times": {"this_property": ["Our DFT code, r²SCAN single point with density of states (8 atoms, 392 k-points, 2,535-point k-mesh for the density of states): 25 s on 16 vCPUs (AMD EPYC)."]}}